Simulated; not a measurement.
{"formula": "C14H12CdN4O5S2", "space_group": "C2/c", "property": "refractive index and optical absorption", "method": {"name": "r²SCAN+rVV10 by independent particles, moved to HSE06's gap, without excitons, local fields, phonons or spin–orbit coupling", "program": "dft", "known_error": "In our tests on 54 crystals with direct gaps over 1.2 eV, it missed the refractive index measured below the gap by 3% on average, while Abbe numbers were about a quarter too high, and absorption near the edge was often only half the measured."}, "notes": ["Local fields would lower the index and the absorption most for light polarised perpendicular to its layers. In our tests on four layered semiconductors, that index less the one within the layers was 0.2 to 0.6 too high, so a large birefringence may be half the real one, and a small one many times too small or of the wrong sign.", "The onsets share the error of HSE06's gap. In our tests on 150 semiconductors to which it gave 1 to 4 eV, HSE06 missed the measured gap by 0.3 eV on average, and was up to about 1 eV too narrow in ionic ones.", "Coordinates of k are in the reciprocal axes of the conventional cell.", "The remaining notes are on the crystal's structure and ground state.", "The gap in r²SCAN+rVV10 is typically 20 to 30% too narrow, by our tests."], "structure": {"cell": {"a": 24.252, "b": 9.835, "c": 7.176, "beta": 91.37}, "sites": [["Cd", "4c", 0.25, 0.25, 0], ["C", "8f", 0.0497, 0.1304, 0.3923], ["C", "8f", 0.0718, 0.3723, 0.3329], ["C", "8f", 0.0859, 0.2355, 0.3157], ["C", "8f", 0.1071, 0.4697, 0.2646], ["C", "8f", 0.1346, 0.2017, 0.2268], ["C", "8f", 0.1549, 0.4276, 0.1796], ["C", "8f", 0.2175, 0.0767, 0.6116], ["O", "4e", 0, 0.6389, 0.25], ["O", "8f", 0.0078, 0.1601, 0.4788], ["O", "8f", 0.0642, 0.0041, 0.3611], ["N", "8f", 0.1681, 0.2962, 0.1593], ["N", "8f", 0.2396, 0.0226, 0.0619], ["H", "8f", 0.0031, 0.2997, 0.6449], ["H", "8f", 0.0338, 0.4023, 0.3974], ["H", "8f", 0.0372, 0.0573, 0.923], ["H", "8f", 0.0969, 0.4235, 0.7742], ["H", "8f", 0.1469, 0.0966, 0.2103], ["H", "8f", 0.1837, 0.5, 0.1229], ["S", "8f", 0.1866, 0.2141, 0.6813]], "relaxed_in": "r²SCAN+rVV10", "starting_structure": "a measured one from the Crystallography Open Database"}, "values": {"refractive_index_at_long_wavelengths": 1.8, "electronic_permittivity": 3.22, "refractive_index_at_589_nm": 1.85, "refractive_index_at_589_nm_by_polarisation": {"at 32° from c": 1.58, "at 31° from a": 1.94, "along b": 1.99}, "birefringence_at_long_wavelengths": 0.373, "birefringence_at_589_nm": 0.409, "abbe_number": 21, "onset_of_direct_absorption_at_1_per_μm_eV": 3.35, "onset_above_band_gap_eV": 0.03, "onset_of_direct_absorption_at_10_per_μm_eV": 4.78, "direct_absorption_at_589_nm_per_μm": 0, "efficiency_of_an_ideal_solar_cell_0.5_μm_thick_by_direct_absorption_percent": 1.7}, "ground_state": {"method": "r²SCAN+rVV10", "program": "dft", "energy_above_hull_meV_per_atom": 228, "magnetic_order": "none"}, "notes_on_the_results": {"notes": ["Every transition is moved up by 0.82 eV, which makes the least direct gap 3.35 eV, as in HSE06. The band gap in HSE06 is 3.32 eV, and without phonons nothing is absorbed between the two.", "The transition across r²SCAN+rVV10's least direct gap, at a point near k = (0.66, 0, −0.47), is weak: its Kane energy 2|p|²/m is 0.03 eV, as a mean over polarisations. Several states lie at each end, and the Kane energy is summed over those at one end. The first transition at that point whose mean Kane energy is 1 eV or more lies 1.59 eV higher.", "Some polarisation reaches 1 per μm at 3.35 eV, and at 3.52 eV all of them do, a spread of 0.17 eV. The first polarisation lies at 7° from a and the last along b, 90° apart. In between, the strongest absorption falls back to 1.9 per μm, at 3.49 eV.", "Up to 10 eV, the mean ε₂, smoothed by 0.1 eV, has 7 peaks, of which the lowest in energy and the most prominent are 0.35 at 3.6 eV, 2.2 at 5.0 eV, 5.6 at 6.5 eV and 1.8 at 7.9 eV.", "The remaining notes are on the crystal's structure and ground state.", "Its volume ends 6% smaller than in the measured structure from which it began. The calculation leaves out thermal and zero-point expansion."]}, "run_times": {"this_property": ["HSE06 single point with band energies (76 atoms, 12 k-points, bands at 6 k-points): 47 s on 32 vCPUs (AMD EPYC).", "r²SCAN+rVV10 single point with independent-particle optics (76 atoms, 24 k-points, 12-point k-mesh for the optics, 347 bands, k·p interpolation between the k-points): 52 s on 16 vCPUs (AMD EPYC).", "r²SCAN+rVV10 single point with independent-particle optics (76 atoms, 24 k-points, 1 k-point for the optics, 110 empty bands): 51 s on 16 vCPUs (AMD EPYC).", "Together these used 53 vCPU-minutes."]}}